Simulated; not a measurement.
{"formula": "BaFeP2O7", "space_group": "P2_1/c", "property": "refractive index and optical absorption", "method": {"name": "r²SCAN+U by independent particles, moved to HSE06's gap, without excitons, local fields, phonons or spin–orbit coupling", "program": "dft", "known_error": "We have no test on magnets, and in our tests on 54 other crystals with direct gaps over 1.2 eV, it missed the refractive index measured below the gap by 3% on average."}, "notes": ["In a magnet one shift for all transitions is crude, and those within an ion's own shell, which colour many such crystals, are missing.", "The onsets share the error of HSE06's gap. In our tests on 44 magnetic insulators of 3d metals, HSE06 missed the measured gap, mostly an edge of absorption, by 0.7 eV on average, and was usually too wide.", "Coordinates of k are in the reciprocal axes of the conventional cell.", "The remaining notes are on the crystal's structure and ground state.", "In our tests on oxides, the gap in r²SCAN with a U missed measured ones by 0.5 eV on average, and was about as often too wide as too narrow.", "r²SCAN+U can choose the wrong magnetic order, or give one to a crystal that really has none."], "caution": "Some of these results are doubtful; see the notes after them.", "values": {"refractive_index_at_long_wavelengths": 1.67, "electronic_permittivity": 2.8, "refractive_index_at_589_nm": 1.69, "refractive_index_at_589_nm_by_polarisation": {"at 33° from c": 1.69, "along b": 1.69, "at 10° from a": 1.7}, "birefringence_at_long_wavelengths": 0.01, "birefringence_at_589_nm": 0.011, "abbe_number": 62, "onset_of_direct_absorption_at_1_per_μm_eV": 4.73, "onset_above_band_gap_eV": 0.5, "onset_of_direct_absorption_at_10_per_μm_eV": 6.91, "direct_absorption_at_589_nm_per_μm": 0, "efficiency_of_an_ideal_solar_cell_0.5_μm_thick_by_direct_absorption_percent": 0.0}, "structure": {"cell": {"a": 5.584, "b": 8.425, "c": 13.915, "beta": 112.37}, "sites": [["Ba", "4e", 0.0625, 0.1409, 0.2827], ["Fe", "4e", 0.4227, 0.1576, 0.6081], ["P", "4e", 0.2029, 0.6898, 0.0154], ["P", "4e", 0.4161, 0.5488, 0.6594], ["O", "4e", 0.0643, 0.1667, 0.4817], ["O", "4e", 0.2116, 0.6722, 0.9077], ["O", "4e", 0.2835, 0.6279, 0.546], ["O", "4e", 0.2962, 0.0776, 0.8038], ["O", "4e", 0.2971, 0.6261, 0.7305], ["O", "4e", 0.3416, 0.1257, 0.1456], ["O", "4e", 0.406, 0.5869, 0.0973]], "relaxed_in": "r²SCAN+U (U = 2.5 eV on Fe)", "starting_structure": "a guess, made by putting other elements into another crystal's structure, and relaxing or resizing it with learned potentials"}, "ground_state": {"method": "r²SCAN+U", "program": "dft", "energy_above_hull_meV_per_atom": 0, "magnetic_order": "antiferromagnetic"}, "notes_on_the_results": {"notes": ["Every transition is moved up by 0.77 eV, which makes the least direct gap 4.25 eV, as in HSE06. That is also its band gap, to within 0.02 eV.", "The transition across r²SCAN+U's least direct gap, at the zone-boundary point k = (0.5, 0, 0), is forbidden or nearly so: its Kane energy 2|p|²/m is under 0.01 eV. No transition at that point up to 3.0 eV higher has a mean Kane energy of 1 eV.", "Direct absorption that is under 1 per μm, but can still matter in a thick piece, begins at the least direct gap of 4.25 eV.", "Some polarisation reaches 1 per μm at 4.70 eV, but from 4.94 to 5.44 eV none does, and only at 5.46 eV do they all. The first polarisation lies nearly perpendicular to the ab plane and the last at 32° from a, 63° apart. In between, the strongest absorption falls back to 0.00 per μm, at 5.03 eV.", "Up to 11 eV, the mean ε₂, smoothed by 0.1 eV, has a peak of 0.56 at 7.1 eV.", "A weaker band lies below the main absorption, and the onset at 1 per μm may be either's."]}, "run_times": {"this_property": ["HSE06 single point with band energies (44 atoms, 18 k-points, bands at 6 k-points, spin-polarised): 1.9 min on 32 vCPUs (AMD EPYC).", "r²SCAN+U single point with independent-particle optics (44 atoms, 60 k-points, 30-point k-mesh for the optics, 326 bands, k·p interpolation between the k-points, spin-polarised): 3.5 min on 16 vCPUs (AMD EPYC).", "r²SCAN+U single point with independent-particle optics (44 atoms, 60 k-points, 1 k-point for the optics, 109 empty bands, spin-polarised): 4.3 min on 16 vCPUs (AMD EPYC).", "Together these used 3.1 vCPU-hours."]}}